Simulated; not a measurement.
{"formula": "Cs2AuIF8", "space_group": "Immm", "property": "effective masses", "method": {"name": "r²SCAN without spin–orbit coupling or phonons, as the bare bands' conductivity masses, averaged over each edge's carriers at 300 K", "program": "The DFT code and BoltzTraP2 26.3.1"}, "notes": ["A carrier's mass is the harmonic mean over directions.", "The distance to the next band is the least at one k-point, among the states within 0.1 eV of the edge.", "A density-of-states mass gives the effective density of states at 300 K, and can lie under the conductivity mass where a band isn't parabolic.", "Spin–orbit coupling on its heavy atoms can change the masses markedly.", "Values are capped at 50 mₑ. A heavier mass is only rough, and the interpolation's noise can make it far too light.", "Coordinates of k are in the reciprocal axes of the conventional cell.", "The remaining notes are on the crystal's structure and ground state.", "In our tests on compounds of Rh, Ir, Pd, Pt or Au with oxygen or a halogen, the gap in r²SCAN was typically 30 to 50% narrower than HSE06's, which may itself be too wide."], "caution": "Some of these results are doubtful; see the notes after them.", "values": {"electron_mass_mₑ": "over 50", "electron_masses_by_direction_mₑ": {"along c": "over 50", "along b": "over 50", "along a": "over 50"}, "electron_density_of_states_mass_mₑ": 35, "effective_density_of_conduction_states_at_300_K_per_cm3": 5.3e+21, "conduction_bottom_at": "zone-boundary point k = (0, 0, 1)", "distance_to_the_next_conduction_band_eV": 1.86, "hole_mass_mₑ": 12, "hole_masses_by_direction_mₑ": {"along a": 7.0, "along b": 11, "along c": "over 50"}, "hole_density_of_states_mass_mₑ": 12, "effective_density_of_valence_states_at_300_K_per_cm3": 9.9e+20, "valence_top_at": "zone-boundary point k = (0, 0.5, 0.5)", "distance_to_the_next_valence_band_eV": 1.15}, "structure": {"cell": {"a": 5.382, "b": 6.88, "c": 12.72}, "sites": [["Cs", "4i", 0, 0, 0.2188], ["Au", "2b", 0, 0.5, 0.5], ["I", "2d", 0.5, 0, 0.5], ["F", "4g", 0, 0.2043, 0], ["F", "4j", 0.5, 0, 0.339], ["F", "8l", 0, 0.3059, 0.3897]], "relaxed_in": "r²SCAN", "starting_structure": "a calculated one, made by putting other elements into a structure from the Materials Project or the Crystallography Open Database and relaxing it with the learned potential PET-OMat"}, "ground_state": {"method": "r²SCAN", "program": "dft", "energy_above_hull_meV_per_atom": 21, "magnetic_order": "none"}, "notes_on_the_results": {"notes": ["Electrons, whose edge lies at the zone-boundary point k = (0, 0, 1): 95 mₑ along c, 300 along b and 360 along a, with a harmonic mean of 180. Their density-of-states mass, with all bands and valleys, is 35.3 mₑ. At the edge's own wavevector, the next band lies 1.89 eV higher. Among the states within 0.1 eV of the edge, that vertical distance falls to about 1.86 eV.", "Holes, whose edge lies at the zone-boundary point k = (0, 0.5, 0.5): 7.01 mₑ along a, 10.6 along b and 340 along c, with a harmonic mean of 12.5. Their density-of-states mass, with all bands and valleys, is 11.6 mₑ. At the edge's own wavevector, the next band lies 1.29 eV lower. Among the states within 0.1 eV of the edge, that vertical distance falls to about 1.15 eV.", "The gap of these bands, 2.00 eV, is well under HSE06's with spin–orbit coupling, 3.49, so their edges may be other states than the real ones, or have other shapes."], "on_the_method": {"known_error": "We have no test on bands as narrow as its electrons' and holes', whose masses depend strongly on the functional, and whose real carriers often hop as small polarons."}}, "run_times": {"this_property": ["r²SCAN single point with band energies, 2 runs (12 atoms, 48 k-points): 11 s (bands at 2 k-points) and 24 s (bands at 48 k-points) on 4 vCPUs (Intel Xeon).", "r²SCAN single point with band energies, 3 runs (12 atoms, 48 k-points): from 12 s (bands at 94 k-points) to 24 s (bands at 320 k-points) on 16 vCPUs, summing to 53 s.", "BoltzTraP2, band interpolation and Boltzmann transport (12 atoms, 2 bands, 102 irreducible k-points): 4 s on 4 vCPUs (AMD EPYC).", "Together these used 17 vCPU-minutes."]}}